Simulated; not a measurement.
{"formula": "TbYH2I4", "space_group": "P-6m2", "property": "refractive index and optical absorption", "method": {"name": "r²SCAN+rVV10 by independent particles, moved to HSE06's gap, without excitons, local fields, phonons or spin–orbit coupling", "program": "our DFT code", "known_error": "We have no test with 4f electrons held in the core, and in our tests on 54 other crystals with direct gaps over 1.2 eV, it missed the refractive index measured below the gap by 3% on average."}, "notes": ["Local fields would lower the index and the absorption most for light polarised perpendicular to its layers. In our tests on four layered semiconductors, that index less the one within the layers was 0.2 to 0.6 too high, so a large birefringence may be half the real one, and a small one many times too small or of the wrong sign. If p, d or f levels of I form a band edge, spin–orbit coupling mixes them, which can brighten a weak or forbidden transition, though not one that parity forbids, and can shrink the spread between polarisations. The 4f electrons of Tb are held in the core, so every transition from or to them is missing, and the real crystal can absorb light below these onsets.", "The onsets share the error of HSE06's gap. In our tests on six semiconductors with 4f electrons in the core, HSE06's gap was narrower than the measured one, mostly an edge of absorption, by 0.35 eV on average and by up to 0.6.", "Coordinates of k are in the reciprocal axes of the conventional cell.", "The remaining notes are on the crystal's structure and ground state.", "Tb is calculated as trivalent, with its 4f electrons held in the core, so their moment and levels are left out. Its PAW file is pslibrary's, regenerated with an added f projector that was set by agreement with VASP.", "The gap in r²SCAN+rVV10 is usually too narrow, but the 4f levels that are left out, above all Pr's and Tb's, can really lie inside a wide gap, and make the real one narrower still.", "With spin–orbit coupling a gap in r²SCAN+rVV10 is usually too narrow, so it needn't be nearer the real one than the gap without.", "The ground state's values with spin–orbit coupling are our DFT code's without it, plus the changes that VASP finds in r²SCAN, since our DFT code can't add it with our PAW files that hold 4f electrons in the core."], "caution": "Some of these results are doubtful; see the notes after them.", "structure": {"cell": {"a": 3.987, "c": 15.448}, "sites": [["Tb", "1a", 0, 0, 0], ["Y", "1b", 0, 0, 0.5], ["H", "1c", "1/3", "2/3", 0], ["H", "1f", "2/3", "1/3", 0.5], ["I", "2h", "1/3", "2/3", 0.3633], ["I", "2i", "2/3", "1/3", 0.1368]], "relaxed_in": "r²SCAN+rVV10", "starting_structure": "a calculated one from the Open Quantum Materials Database"}, "values": {"refractive_index_at_long_wavelengths": 2.31, "electronic_permittivity": 5.32, "refractive_index_at_589_nm": 2.41, "refractive_index_at_589_nm_by_polarisation": {"across c": 2.42, "along c": 2.39}, "birefringence_at_long_wavelengths": 0.022, "birefringence_at_589_nm": 0.036, "abbe_number": 17, "onset_of_direct_absorption_at_1_per_μm_eV": 4.02, "onset_above_band_gap_eV": 0.4, "onset_of_direct_absorption_at_10_per_μm_eV": 4.12, "direct_absorption_at_589_nm_per_μm": 0, "efficiency_of_an_ideal_solar_cell_0.5_μm_thick_by_direct_absorption_percent": 0.0}, "ground_state": {"method": "r²SCAN+rVV10", "program": "our DFT code", "energy_above_hull_meV_per_atom": 0, "magnetic_order_without_4f_moments": "none"}, "notes_on_the_results": {"notes": ["Every transition is moved up by 0.49 eV, which makes the least direct gap 3.93 eV, as in HSE06. The band gap in HSE06 is 3.62 eV, and without phonons nothing is absorbed between the two.", "The transition across r²SCAN+rVV10's least direct gap, at a point near k = (0.12, 0, 0), is weak: its Kane energy 2|p|²/m is 0.02 eV, as a mean over polarisations (0.04 across c and 0.00 along c). The first transition at that point whose mean Kane energy is 1 eV or more lies 0.34 eV higher.", "Some polarisation reaches 1 per μm at 4.00 eV, and at 4.12 eV all of them do, a spread of 0.12 eV. By axis, it is first reached at 4.00 eV across c and 4.12 eV along c.", "Up to 11 eV, the mean ε₂, smoothed by 0.1 eV, has peaks of 9.8 at 6.0 eV and 5.2 at 9.1 eV.", "Spin–orbit coupling, which is left out, narrows the least direct gap by an estimated 0.13 eV, and may move the onsets by as much.", "The remaining notes are on the crystal's structure and ground state.", "The ground state's band edges weren't searched for again with spin–orbit coupling, so its gap with that may be too wide."]}, "run_times": {"this_property": ["Our DFT code, HSE06 single point with band energies (8 atoms, 50 k-points, bands at 2 k-points): 37 s on 16 vCPUs (Intel Xeon).", "Our DFT code, r²SCAN+rVV10 single point with independent-particle optics (8 atoms, 98 k-points, 95 bands, k·p interpolation between the k-points): 63 s on 4 vCPUs (Intel Xeon).", "Our DFT code, r²SCAN+rVV10 single point with independent-particle optics (8 atoms, 98 k-points, 1 k-point for the optics, 28 empty bands): 31 s on 4 vCPUs (Intel Xeon).", "Together these used 16 vCPU-minutes."]}}